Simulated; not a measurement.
{"formula": "AgAtCl5", "space_group": "P-1", "property": "electric field gradients and quadrupole couplings", "method": {"name": "r²SCAN+rVV10", "program": "dft", "known_error": "In our tests on 74 crystals, none a known magnet or with a U, 83 quadrupole couplings lay typically 10% from the measured ones, but small ones can be far off, and in four salts with nearly degenerate d orbitals Fe's Mössbauer splittings were mostly 1.6 to 3 times too large."}, "notes": ["The gradients are for atoms at rest. Vzz is the tensor's principal value of largest size. A coupling is the size of eQVzz/h, for the isotope's tabulated quadrupole moment Q (Stone, IAEA, INDC(NDS)-0833, 2021). A site's number counts its element's sites in the structure's order.", "Spin–orbit coupling is left out, which can move the gradients at and beside At. In our tests it moved some heavy elements' by next to nothing, and Bi's in Bi₂Se₃ by over half.", "We haven't compared a gradient at At with measurement, so the known error doesn't cover it.", "The gradients are those of the magnetic state, whose order, uneven filling of the orbitals or slight distortion can give a site a gradient or an asymmetry that the structure's symmetry forbids. Where it makes a site's atoms differ, the largest is given. An NQR line leaves out the hyperfine field of that order, which would split it.", "The remaining notes are on the crystal's structure and ground state.", "Nearly all the compounds of At from which the hull is built are copies of like elements' compounds, so a missing competing phase is likelier than usual.", "Spin–orbit coupling, left out unless a result names it, is strong in At. In our r²SCAN tests it raised four astatides' formation energies by 0.2 eV per At atom, lowered KAtF₄'s by as much, and narrowed the astatides' gaps by up to 0.9 eV.", "The ground state's two gaps alone don't show whether spin–orbit coupling has inverted the bands.", "r²SCAN+rVV10 can choose the wrong magnetic order, or give one to a crystal that really has none."], "caution": "Some of these results are doubtful; see the notes after them.", "structure": {"cell": {"a": 7.851, "b": 8.297, "c": 8.395, "alpha": 113.77, "beta": 109.95, "gamma": 91.01}, "sites": [["Ag", "1a", 0, 0, 0], ["Ag", "1g", 0, 0.5, 0.5], ["At", "2i", 0.2642, 0.4979, 0.1502], ["Cl", "2i", 0.0281, 0.8136, 0.7043], ["Cl", "2i", 0.2287, 0.8162, 0.2124], ["Cl", "2i", 0.2321, 0.4155, 0.8158], ["Cl", "2i", 0.3022, 0.5809, 0.5031], ["Cl", "2i", 0.3091, 0.1656, 0.0959]], "relaxed_in": "r²SCAN+rVV10", "starting_structure": "a guess, made by putting other elements into another crystal's structure, with its cell estimated from like compounds, by learned potentials and a fit to DFT's volumes"}, "values": {"sites": {"Ag1": {"Vzz_1e21_V_per_m2": -3.47, "asymmetry": 0.77}, "Ag2": {"Vzz_1e21_V_per_m2": 2.65, "asymmetry": 0.97}, "At": {"Vzz_1e21_V_per_m2": -390, "asymmetry": 0.02}, "Cl1": {"Vzz_1e21_V_per_m2": 26.1, "asymmetry": 0.27, "Vzz_axis": "at 20° to its shortest bond (to Ag)", "isotope": "35Cl", "quadrupole_coupling_size_MHz": 51.5, "highest_NQR_line_MHz": 26.1}, "Cl2": {"Vzz_1e21_V_per_m2": 26.3, "asymmetry": 0.15, "Vzz_axis": "towards a neighbouring At", "isotope": "35Cl", "quadrupole_coupling_size_MHz": 51.9, "highest_NQR_line_MHz": 26.0}, "Cl3": {"Vzz_1e21_V_per_m2": 25.8, "asymmetry": 0.13, "Vzz_axis": "towards a neighbouring At", "isotope": "35Cl", "quadrupole_coupling_size_MHz": 51.1, "highest_NQR_line_MHz": 25.6}, "Cl4": {"Vzz_1e21_V_per_m2": -16.4, "asymmetry": 0.72, "Vzz_axis": "at 88° to its shortest bond (to Ag)", "isotope": "35Cl", "quadrupole_coupling_size_MHz": 32.5, "highest_NQR_line_MHz": 17.6}, "Cl5": {"Vzz_1e21_V_per_m2": -16.6, "asymmetry": 0.68, "Vzz_axis": "at 89° to its shortest bond (to Ag)", "isotope": "35Cl", "quadrupole_coupling_size_MHz": 32.8, "highest_NQR_line_MHz": 17.6}}}, "ground_state": {"method": "r²SCAN+rVV10", "program": "dft", "energy_above_hull_meV_per_atom": 40, "magnetic_order": "ferrimagnetic"}, "notes_on_the_results": {"notes": ["By Löwdin's projections, Cl1's p orbital along the axis of Vzz holds 1.56 electrons, and the two across it 1.96 each on average; Cl2's p orbital along the axis of Vzz holds 1.49 electrons, and the two across it 1.95 each on average; Cl3's p orbital along the axis of Vzz holds 1.50 electrons, and the two across it 1.96 each on average. These counts move charge from anions to cations, so they compare only between sites with like neighbours, and to about 0.03 electron. In our tests such counts followed large changes of a gradient, but not always those of about 10%.", "Where the asymmetry is near 1, Vzz's sign and axis say little.", "The remaining notes are on the crystal's structure and ground state.", "In r²SCAN+rVV10, a gap as narrow as this crystal's is often half the real one, or less."]}, "run_times": {"this_property": ["r²SCAN+rVV10 single point with electric field gradients (14 atoms, 100 k-points, spin-polarised): 37 s on 16 vCPUs (AMD EPYC).", "r²SCAN+rVV10 single point (14 atoms, 100 k-points, spin-polarised): 2.1 min on 16 vCPUs (Intel Xeon).", "Together these used 43 vCPU-minutes."]}}